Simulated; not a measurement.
{"material": "amorphous AlGaO₃ on Ge", "family": "amorphous insulators on silicon, germanium and other cubic channels", "design": {"channel": "Ge", "host": "Al", "guest": "Ga", "share": 0.5, "nitrogen": 0}, "what": "one cell of amorphous AlGaO₃", "formula": "Al25Ga25O75", "method": "Quenched from the melt with the learned potential PET-MAD, which also gave the vibrations, and relaxed with its cell in r²SCAN (our DFT code). The gap with vibrations is from one snapshot, so its difference from the gap at rest is noisy. A gap is at Γ. It passes over one filled level for every 20 anions, and up to as many empty ones that are spread over fewer than ten atoms. The optical permittivity is from r²SCAN in VASP.", "check_against_measurements": {"summary": "This method failed its check, against internal photoemission from one group on 12 channels and photoemission from seven groups on silicon. Between channels, a change in the insulator's conduction edge over the channel's valence edge was 0.68 eV off (root mean square), where 0.5 was allowed and predicting no change gives 0.70. A change of insulator was 0.69 eV off for electrons, against 0.64, and 0.87 for holes, against 0.92. Without silica, both were about twice as far off as predicting no change. Against internal photoemission, the conduction edges of insulators other than silica lay 0.5 eV too low on silicon, on average, and 0.5 eV too high on germanium. Barriers for holes were 0.7 eV too high on average, and Al₂O₃'s and HfO₂'s on silicon 0.9 to 2.3 eV too high. Nine of the alloy channels weren't compared, SiGe among them. The channel's gap, which the barrier for electrons subtracts, is unchecked, as are the density, the permittivity and the bonds.", "properties": {}}, "caveats": ["By our own rule, a cell is partly crystallised if its cations' strongest Bragg peak is over half a perfect crystal's. Glassy ones have 0.15 to 0.4 of it, and some lie between.", "The hybrid's gaps of these glasses can miss those of real films by about 2 eV either way. Silica's is 9.9 eV against a measured 8.9 (Afanas'ev and Stesmans, 2000)."], "quench_ps": 14.4, "partly_crystallised": false, "density_g_cm3": 3.824, "optical_permittivity_zz": 2.916, "gap_ev": {"r2scan": 3.072, "hse06": 4.226, "dielectric_dependent_pbe0": 5.918, "dielectric_dependent_pbe0_with_vibrations": 5.699}, "cations": {"Al": {"anions_around": 4.24, "median_bond_angstrom": 1.793}, "Ga": {"anions_around": 4.36, "median_bond_angstrom": 1.887}}, "largest_force_left_ev_angstrom": 0.016, "structure_from_learned_potential": {"lattice_angstrom": [[11.623, 0.0, 0.0], [0.0, 11.623, 0.0], [0.0, 0.0, 11.623]], "sites_fractional": [["Al", 0.4191, 0.3883, 0.287], ["O", 0.703, 0.206, 0.7024], ["O", 0.9723, 0.8783, 0.7111], ["O", 0.2323, 0.2376, 0.6532], ["Ga", 0.385, 0.218, 0.6225], ["Al", 0.4034, 0.8645, 0.9345], ["O", 0.1215, 0.0334, 0.5245], ["Ga", 0.5694, 0.503, 0.9272], ["Ga", 0.284, 0.117, 0.0911], ["Ga", 0.9411, 0.3759, 0.5395], ["Ga", 0.158, 0.0948, 0.6728], ["O", 0.2701, 0.6147, 0.241], ["O", 0.5562, 0.9036, 0.9222], ["O", 0.5656, 0.3708, 0.2075], ["O", 0.4534, 0.3578, 0.6705], ["Al", 0.6473, 0.8418, 0.81], ["Ga", 0.5195, 0.0648, 0.9994], ["O", 0.8332, 0.5128, 0.8873], ["Al", 0.9374, 0.6833, 0.1194], ["Ga", 0.9445, 0.79, 0.8464], ["O", 0.2015, 0.249, 0.0442], ["Ga", 0.9002, 0.0181, 0.7066], ["O", 0.2115, 0.5469, 0.471], ["O", 0.9992, 0.2456, 0.184], ["O", 0.0833, 0.23, 0.4241], ["O", 0.6712, 0.9511, 0.7105], ["O", 0.0065, 0.1574, 0.9406], ["Ga", 0.0815, 0.1576, 0.2812], ["O", 0.046, 0.4659, 0.7924], ["O", 0.8941, 0.4527, 0.4078], ["Ga", 0.6504, 0.7191, 0.5682], ["O", 0.5624, 0.5988, 0.1651], ["O", 0.2388, 0.1254, 0.2559], ["Ga", 0.3243, 0.6241, 0.3925], ["O", 0.8244, 0.0486, 0.8366], ["O", 0.182, 0.795, 0.1375], ["O", 0.6556, 0.5586, 0.5676], ["O", 0.2681, 0.4945, 0.6959], ["O", 0.367, 0.7747, 0.3221], ["Al", 0.1677, 0.3957, 0.437], ["Ga", 0.0328, 0.9279, 0.4457], ["O", 0.9455, 0.8321, 0.1619], ["O", 0.9838, 0.3923, 0.0079], ["Ga", 0.5639, 0.617, 0.3225], ["Al", 0.6205, 0.9714, 0.2414], ["Al", 0.8824, 0.9653, 0.2121], ["Ga", 0.7591, 0.9513, 0.4701], ["Al", 0.6172, 0.0829, 0.7432], ["Al", 0.4657, 0.8421, 0.4096], ["Ga", 0.0565, 0.5224, 0.9449], ["O", 0.7617, 0.9663, 0.308], ["O", 0.3634, 0.6872, 0.5667], ["O", 0.3027, 0.3375, 0.4009], ["O", 0.0912, 0.3923, 0.5766], ["O", 0.0026, 0.1456, 0.6753], ["O", 0.0134, 0.5689, 0.1801], ["Al", 0.2362, 0.613, 0.6085], ["O", 0.7927, 0.6447, 0.1012], ["O", 0.6576, 0.0767, 0.5015], ["Al", 0.9968, 0.1416, 0.5191], ["Al", 0.4235, 0.7922, 0.6645], ["O", 0.6068, 0.8433, 0.1726], ["O", 0.7961, 0.2604, 0.9528], ["O", 0.4229, 0.457, 0.916], ["O", 0.673, 0.4392, 0.0224], ["Al", 0.8283, 0.4018, 0.0103], ["Al", 0.0517, 0.2601, 0.0432], ["O", 0.4506, 0.2285, 0.2978], ["Al", 0.6747, 0.4777, 0.1749], ["Al", 0.1596, 0.382, 0.7206], ["O", 0.7673, 0.8101, 0.5303], ["O", 0.3739, 0.9976, 0.0099], ["O", 0.252, 0.3433, 0.8457], ["O", 0.9876, 0.6719, 0.9656], ["Ga", 0.5612, 0.7323, 0.0793], ["O", 0.5882, 0.1469, 0.8805], ["Ga", 0.0788, 0.8857, 0.083], ["O", 0.1919, 0.5058, 0.0216], ["Al", 0.5275, 0.2275, 0.1716], ["Al", 0.3649, 0.42, 0.7819], ["O", 0.8514, 0.0457, 0.0936], ["Ga", 0.7261, 0.2122, 0.5459], ["Ga", 0.1786, 0.5049, 0.1836], ["O", 0.5225, 0.9738, 0.3616], ["O", 0.4914, 0.1053, 0.6609], ["Al", 0.9074, 0.5217, 0.7514], ["O", 0.024, 0.9027, 0.9331], ["Al", 0.0989, 0.0376, 0.917], ["Al", 0.3104, 0.7451, 0.1769], ["O", 0.7816, 0.7859, 0.87], ["Al", 0.5022, 0.0393, 0.5142], ["O", 0.596, 0.0905, 0.1457], ["Al", 0.0075, 0.7529, 0.6242], ["O", 0.8958, 0.0139, 0.529], ["O", 0.447, 0.5199, 0.3695], ["O", 0.1477, 0.0296, 0.0629], ["O", 0.8449, 0.4403, 0.6426], ["Ga", 0.6837, 0.2752, 0.8461], ["O", 0.1383, 0.7021, 0.6662], ["O", 0.5709, 0.7482, 0.7032], ["Ga", 0.297, 0.3755, 0.0091], ["O", 0.3769, 0.1274, 0.4882], ["O", 0.4036, 0.762, 0.0544], ["O", 0.6977, 0.5358, 0.3215], ["O", 0.6047, 0.6583, 0.9368], ["Ga", 0.9511, 0.4328, 0.2522], ["O", 0.874, 0.2351, 0.5025], ["O", 0.0114, 0.7836, 0.4769], ["O", 0.4499, 0.8975, 0.5513], ["Al", 0.3234, 0.1913, 0.3636], ["O", 0.6311, 0.4191, 0.7974], ["O", 0.1059, 0.4176, 0.2984], ["Al", 0.8608, 0.1161, 0.9638], ["O", 0.5691, 0.7337, 0.4261], ["O", 0.1956, 0.0374, 0.807], ["O", 0.9185, 0.6681, 0.7204], ["O", 0.3251, 0.4067, 0.1669], ["Ga", 0.744, 0.4766, 0.4569], ["O", 0.0018, 0.0123, 0.3082], ["Ga", 0.7687, 0.6478, 0.9479], ["Ga", 0.5996, 0.4247, 0.6405], ["O", 0.3675, 0.8231, 0.7976], ["O", 0.6544, 0.3481, 0.5095], ["O", 0.8187, 0.4108, 0.167], ["O", 0.4273, 0.2042, 0.0581]]}, "structure_after_r2scan": {"lattice_angstrom": [[11.958, 0.219, 0.12], [0.219, 11.665, -0.197], [0.12, -0.197, 11.272]], "sites_fractional": [["Al", 0.4135, 0.3902, 0.2901], ["O", 0.7056, 0.2005, 0.7047], ["O", 0.9626, 0.8722, 0.7072], ["O", 0.2217, 0.2386, 0.6531], ["Ga", 0.3755, 0.2205, 0.6349], ["Al", 0.4115, 0.8594, 0.9442], ["O", 0.111, 0.027, 0.519], ["Ga", 0.569, 0.5026, 0.931], ["Ga", 0.2788, 0.1138, 0.091], ["Ga", 0.9623, 0.352, 0.511], ["Ga", 0.1442, 0.0999, 0.6678], ["O", 0.2675, 0.624, 0.2449], ["O", 0.5548, 0.9111, 0.9171], ["O", 0.5607, 0.3641, 0.2069], ["O", 0.4459, 0.3629, 0.668], ["Al", 0.6541, 0.8504, 0.8069], ["Ga", 0.5155, 0.0628, 0.9962], ["O", 0.8348, 0.5091, 0.8773], ["Al", 0.9332, 0.6867, 0.1176], ["Ga", 0.9439, 0.7877, 0.8447], ["O", 0.1994, 0.2451, 0.0391], ["Ga", 0.8927, 0.0138, 0.7079], ["O", 0.214, 0.5744, 0.4772], ["O", 0.0044, 0.2582, 0.1879], ["O", 0.0604, 0.2259, 0.435], ["O", 0.6779, 0.9562, 0.705], ["O", 0.0057, 0.1523, 0.9428], ["Ga", 0.0768, 0.1592, 0.2842], ["O", 0.0481, 0.4607, 0.7907], ["O", 0.8996, 0.4401, 0.3956], ["Ga", 0.6528, 0.715, 0.568], ["O", 0.5743, 0.59, 0.1747], ["O", 0.2324, 0.1337, 0.2621], ["Ga", 0.3291, 0.64, 0.3984], ["O", 0.8247, 0.0372, 0.8477], ["O", 0.2009, 0.794, 0.1095], ["O", 0.6562, 0.556, 0.578], ["O", 0.265, 0.505, 0.701], ["O", 0.3693, 0.7821, 0.323], ["Al", 0.1764, 0.4335, 0.4393], ["Ga", 0.031, 0.9181, 0.4418], ["O", 0.9546, 0.834, 0.1659], ["O", 0.9838, 0.3904, 0.0031], ["Ga", 0.5679, 0.5979, 0.3385], ["Al", 0.6249, 0.9735, 0.2397], ["Al", 0.8832, 0.9685, 0.2159], ["Ga", 0.7515, 0.945, 0.476], ["Al", 0.6155, 0.0875, 0.7406], ["Al", 0.4717, 0.8448, 0.4063], ["Ga", 0.0548, 0.5207, 0.9478], ["O", 0.7608, 0.9653, 0.3089], ["O", 0.3658, 0.6948, 0.5741], ["O", 0.2976, 0.3486, 0.4084], ["O", 0.0967, 0.4072, 0.5695], ["O", 0.9891, 0.1405, 0.6745], ["O", 0.0106, 0.5699, 0.1725], ["Al", 0.2407, 0.631, 0.6234], ["O", 0.7933, 0.6607, 0.0958], ["O", 0.6503, 0.0749, 0.5037], ["Al", 0.9776, 0.1258, 0.5147], ["Al", 0.429, 0.8004, 0.6684], ["O", 0.6144, 0.8455, 0.1683], ["O", 0.8023, 0.2601, 0.9468], ["O", 0.4241, 0.4697, 0.9211], ["O", 0.6738, 0.4312, 0.0186], ["Al", 0.8308, 0.4029, 0.0007], ["Al", 0.0534, 0.2606, 0.0392], ["O", 0.4406, 0.2321, 0.2988], ["Al", 0.6744, 0.4587, 0.1808], ["Al", 0.1652, 0.387, 0.7143], ["O", 0.7646, 0.7991, 0.5186], ["O", 0.3755, 0.9943, 0.0208], ["O", 0.2642, 0.3458, 0.8424], ["O", 0.9868, 0.6718, 0.9613], ["Ga", 0.5743, 0.7219, 0.0913], ["O", 0.5898, 0.1509, 0.8857], ["Ga", 0.0847, 0.8799, 0.0825], ["O", 0.1881, 0.4994, 0.0206], ["Al", 0.5193, 0.2248, 0.1699], ["Al", 0.3642, 0.4349, 0.7864], ["O", 0.8541, 0.0554, 0.1031], ["Ga", 0.7225, 0.2083, 0.5433], ["Ga", 0.1792, 0.5148, 0.1855], ["O", 0.5233, 0.9749, 0.36], ["O", 0.488, 0.1123, 0.6672], ["Al", 0.9147, 0.5134, 0.7377], ["O", 0.0256, 0.8987, 0.9323], ["Al", 0.097, 0.0301, 0.9162], ["Al", 0.3166, 0.745, 0.1749], ["O", 0.7818, 0.7839, 0.8618], ["Al", 0.4984, 0.0439, 0.5144], ["O", 0.5919, 0.0899, 0.1445], ["Al", 0.01, 0.7474, 0.6198], ["O", 0.8871, 0.0015, 0.5302], ["O", 0.4409, 0.5214, 0.3748], ["O", 0.1458, 0.0265, 0.0662], ["O", 0.8595, 0.433, 0.6192], ["Ga", 0.6819, 0.2758, 0.8528], ["O", 0.1381, 0.7191, 0.6788], ["O", 0.5737, 0.7595, 0.7048], ["Ga", 0.2964, 0.3674, 0.0102], ["O", 0.3732, 0.1322, 0.4916], ["O", 0.4212, 0.7572, 0.0615], ["O", 0.6951, 0.5108, 0.3362], ["O", 0.6106, 0.6537, 0.9382], ["Ga", 0.9567, 0.4291, 0.2403], ["O", 0.8628, 0.2234, 0.4908], ["O", 0.0178, 0.7738, 0.4674], ["O", 0.4514, 0.9034, 0.5538], ["Al", 0.3171, 0.2007, 0.3696], ["O", 0.6274, 0.4152, 0.7949], ["O", 0.1099, 0.4305, 0.302], ["Al", 0.8632, 0.1178, 0.9683], ["O", 0.5652, 0.7288, 0.4292], ["O", 0.1884, 0.0372, 0.7994], ["O", 0.9253, 0.6583, 0.7086], ["O", 0.3231, 0.4099, 0.1685], ["Ga", 0.7609, 0.4647, 0.4749], ["O", 0.9978, 0.0163, 0.3118], ["Ga", 0.7689, 0.6474, 0.939], ["Ga", 0.5883, 0.424, 0.6378], ["O", 0.3681, 0.8198, 0.8061], ["O", 0.6548, 0.3454, 0.5099], ["O", 0.8212, 0.4157, 0.1596], ["O", 0.4197, 0.2038, 0.056]]}, "run_times": ["r²SCAN and HSE06 on the channel's crystal in our DFT code (8 atoms): 44 s on 16 vCPUs (Intel Xeon).", "melt, quench and vibrations of the glass with PET-MAD, 6 runs (125 atoms): 2,563 to 3,198 s each on 4 vCPUs (AMD EPYC).", "r²SCAN relaxation of the glass in our DFT code, 6 runs (125 atoms): 83 to 258 s each on 16 vCPUs (AMD EPYC).", "levels of the glass in our DFT code, once with HSE06 and twice with dielectric-dependent PBE0, 6 runs (125 atoms): 264 to 330 s each on 16 vCPUs (AMD EPYC).", "melt and quench of the insulator on the channel with PET-MAD, 10 runs (254 atoms): 1,251 to 1,963 s each on 16 vCPUs (AMD EPYC).", "r²SCAN relaxation of the stack in our DFT code, 10 runs (254 atoms): 256 to 722 s each on 16 vCPUs (AMD EPYC, Intel Xeon)."]}